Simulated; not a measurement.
{"formula": "PdAu6Sn", "space_group": "Amm2", "property": "Mössbauer parameters", "of": {"nucleus": "119Sn"}, "method": {"name": "r²SCAN", "program": "dft", "known_error": "In our tests its isomer shifts missed 27 measured ones by 0.12 mm/s on average, and its splittings were typically a quarter off, and too large for tin(II)."}, "notes": ["The parameters are for atoms at rest. Velocities are for the γ ray of 23.87 keV. The splitting has the sign of eQVzz, for the excited level's tabulated quadrupole moment Q of −132 mb (Stone, IAEA, INDC(NDS)-0833, 2021).", "The isomer shift is against CaSnO₃ or SnO₂, from the density at the nucleus by a straight line that is fitted to the measured shifts of 27 sites. How well it ranks similar crystals hasn't been tested.", "Spin–orbit coupling is left out, which can move the gradients at and beside Au and Sn. In our tests it moved some heavy elements' by next to nothing, and Bi's in Bi₂Se₃ by over half."], "values": {"sites": {"Sn": {"isomer_shift_mm_per_s": 2.0, "quadrupole_splitting_mm_per_s": 0.7, "Vzz_1e21_V_per_m2": -8.16, "asymmetry": 0.45, "Vzz_axis": "along b (towards a neighbouring Pd)"}}}, "structure": {"cell": {"a": 4.906, "b": 5.696, "c": 10.159}, "sites": [["Pd", "2a", 0, 0, 0], ["Au", "2b", 0.5, 0, 0.1628], ["Au", "2b", 0.5, 0, 0.6667], ["Au", "4d", 0, 0.2498, 0.2495], ["Au", "4e", 0.5, 0.2465, 0.915], ["Sn", "2a", 0, 0, 0.4988]], "relaxed_in": "r²SCAN", "starting_structure": "a calculated one from the Alexandria database"}, "ground_state": {"method": "r²SCAN", "program": "dft", "energy_above_hull_meV_per_atom": 53, "magnetic_order": "none"}, "notes_on_the_results": {"notes": ["By Löwdin's projections, Sn's valence shell holds 1.60 s and 2.90 p electrons, of which the p orbital along the axis of Vzz holds 0.97 electrons, and the two across it 0.96 each on average. These counts move charge from anions to cations, so they compare only between sites with like neighbours, and to about 0.03 electron. In our tests an imbalance of under 0.2 electron followed the gradient poorly. In a few test crystals an s electron was worth about +3.6 mm/s of shift, and a p electron −0.4."]}, "run_times": {"this_property": ["r²SCAN single point with electric field gradients, 2 runs (8 atoms): 18 s (1,344 k-points) and 37 s (2,880 k-points) on 16 vCPUs (AMD EPYC).", "r²SCAN single point (8 atoms, 640 k-points): 54 s on 4 vCPUs (AMD EPYC).", "Together these used 18 vCPU-minutes."]}}